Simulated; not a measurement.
{"formula": "TiAu2", "space_group": "I4/mmm", "property": "formation and cohesive energy", "units": {"formation energy": "eV per atom", "cohesive energy": "eV per atom"}, "notes": ["These energies are for 0 K, without zero-point motion, and without spin–orbit coupling unless their method names it.", "The starting structure is a calculated one from the Materials Project, with 3 atoms in the primitive cell.", "Each ground state has the lowest of a few collinear magnetic orders, which needn't be the real crystal's.", "A method without structure_from relaxed the crystal itself. Its time sums all of its runs on this crystal, with any search of magnetic orders. A method with structure_from starts from that ground state, whose runs its time leaves out, and so does one with relaxed_again_from, which then relaxes the crystal by its own method. Runs on elements and free atoms, which many crystals share, are mostly left out too. Machines differ, so like runs' times can differ severalfold. K-points are counted before symmetry."], "notes_on_several_methods": [{"methods": ["r²SCAN", "r²SCAN, corrected for spin–orbit coupling"], "note": "Its formation energy is from ω-Ti (space group P6/mmm, lower in r²SCAN than its usual form) and fcc Au (space group Fm-3m)."}], "calculated": {"learned potentials": [{"method": "MACE-MPA-0 (a learned potential that was trained on PBE), at its own relaxed structure and not DFT's", "program": "UPET 0.3.1; MACE 0.3.16; ASE 3.30", "values": {"formation energy": -0.429}, "vCPU_hours": 0.42, "longest_run": "The learned potentials MACE-MPA-0, PET-MAD, PET-OMat and PET-OMATPES, relaxation in each (2 atoms): 41 s on 4 vCPUs (AMD EPYC)", "time_is_shared_with": ["PET-OMATPES", "PET-OMat"]}, {"method": "PET-OMat (a learned potential that was trained on PBE), at its own relaxed structure and not DFT's", "program": "UPET 0.3.1; MACE 0.3.16; ASE 3.30", "values": {"formation energy": -0.468}, "vCPU_hours": 0.42, "longest_run": "The learned potentials MACE-MPA-0, PET-MAD, PET-OMat and PET-OMATPES, relaxation in each (2 atoms): 41 s on 4 vCPUs (AMD EPYC)", "time_is_shared_with": ["PET-OMATPES", "MACE-MPA-0"]}, {"method": "PET-OMATPES (a learned potential that was trained on r²SCAN), at its own relaxed structure and not DFT's", "program": "UPET 0.3.1; MACE 0.3.16; ASE 3.30", "values": {"formation energy": -0.485}, "vCPU_hours": 0.42, "longest_run": "The learned potentials MACE-MPA-0, PET-MAD, PET-OMat and PET-OMATPES, relaxation in each (2 atoms): 41 s on 4 vCPUs (AMD EPYC)", "time_is_shared_with": ["PET-OMat", "MACE-MPA-0"]}], "the local density approximation": [{"method": "LDA", "program": "our DFT code", "notes": ["Its PAW files were made for PBE, and in tests two programs' LDA formation energies typically differed by 0.01 eV per atom, and by 0.02 in oxides."], "values": {"formation energy": -0.507}, "magnetic_order": "antiferromagnetic, undecided", "vCPU_hours": 0.16, "longest_run": "Our DFT code, LDA single point with band energies (6 atoms, 2,250 k-points, bands at 234 k-points, spin-polarised): 17 s on 16 vCPUs (Intel Xeon)"}], "GGAs": [{"method": "AM05", "program": "VASP 6.6.1", "values": {"formation energy": -0.468}, "magnetic_order": "none"}, {"method": "BLYP", "program": "our DFT code", "values": {"formation energy": -0.447}, "magnetic_order": "antiferromagnetic", "vCPU_hours": 0.22, "longest_run": "Our DFT code, BLYP single point with band energies (6 atoms, 2,000 k-points, bands at 205 k-points, spin-polarised): 23 s on 16 vCPUs (Intel Xeon)"}, {"method": "PBE", "program": "VASP 6.6.1", "values": {"formation energy": -0.45}, "magnetic_order": "antiferromagnetic"}, {"method": "PBE", "program": "our DFT code", "values": {"formation energy": -0.453}, "magnetic_order": "antiferromagnetic", "vCPU_hours": 0.15, "longest_run": "Our DFT code, PBE relaxation (3 atoms, 4,000 k-points, spin-polarised, 4 steps): 11 s on 16 vCPUs (Intel Xeon)"}, {"method": "PBEsol", "program": "our DFT code", "values": {"formation energy": -0.487}, "magnetic_order": "antiferromagnetic", "vCPU_hours": 0.29, "longest_run": "Our DFT code, PBEsol relaxation (6 atoms, 2,250 k-points, spin-polarised, 4 steps): 17 s on 16 vCPUs (AMD EPYC)"}, {"method": "PBEsol", "program": "VASP 6.6.1", "values": {"formation energy": -0.484}, "magnetic_order": "antiferromagnetic"}, {"method": "revPBE", "program": "our DFT code", "values": {"formation energy": -0.439}, "magnetic_order": "antiferromagnetic", "vCPU_hours": 0.14, "longest_run": "Our DFT code, revPBE relaxation (3 atoms, 4,000 k-points, spin-polarised, 3 steps): 11 s on 16 vCPUs (Intel Xeon)"}, {"method": "RPBE", "program": "our DFT code", "values": {"formation energy": -0.434}, "magnetic_order": "antiferromagnetic", "vCPU_hours": 0.15, "longest_run": "Our DFT code, RPBE relaxation (3 atoms, 4,000 k-points, spin-polarised, 4 steps): 13 s on 16 vCPUs (AMD EPYC)"}], "GGAs with dispersion forces": [{"method": "BEEF-vdW", "program": "VASP 6.6.1", "values": {"formation energy": -0.367}, "magnetic_order": "antiferromagnetic"}, {"method": "optB86b-vdW", "program": "VASP 6.6.1", "values": {"formation energy": -0.47}, "magnetic_order": "antiferromagnetic"}, {"method": "optB88-vdW", "program": "VASP 6.6.1", "values": {"formation energy": -0.469}, "magnetic_order": "antiferromagnetic"}, {"method": "PBE+D3", "program": "our DFT code", "values": {"formation energy": -0.466}, "magnetic_order": "antiferromagnetic", "vCPU_hours": 0.3}, {"method": "rev-vdW-DF2", "program": "VASP 6.6.1", "values": {"formation energy": -0.469}, "magnetic_order": "antiferromagnetic"}, {"method": "revPBE+D3", "program": "our DFT code", "values": {"formation energy": -0.467}, "magnetic_order": "antiferromagnetic", "vCPU_hours": 0.24, "longest_run": "Our DFT code, revPBE+D3 single point with band energies (6 atoms, 2,250 k-points, bands at 234 k-points, spin-polarised): 24 s on 16 vCPUs (AMD EPYC)"}, {"method": "rVV10", "program": "VASP 6.6.1", "values": {"formation energy": -0.414}, "magnetic_order": "antiferromagnetic"}, {"method": "vdW-DF-cx", "program": "VASP 6.6.1", "values": {"formation energy": -0.481}, "magnetic_order": "antiferromagnetic"}, {"method": "vdW-DF2", "program": "VASP 6.6.1", "values": {"formation energy": -0.381}, "magnetic_order": "antiferromagnetic"}, {"method": "vdW-DF3-opt2", "program": "VASP 6.6.1", "values": {"formation energy": -0.471}, "magnetic_order": "antiferromagnetic"}, {"method": "BEEF-vdW, with its ensemble's spread", "program": "VASP 6.6.1", "relaxed_again_from": "r²SCAN", "magnetic_order_of_its_ground_state": "antiferromagnetic", "uncertainty_of_the_calculation": {"formation energy": 0.17}, "values": {"formation energy": -0.368}}], "meta-GGAs": [{"method": "LAK", "program": "VASP 6.6.1", "notes": ["Its formation energy is from ω-Ti (space group P6/mmm, ferrimagnetic in LAK, unlike the real metal; LAK puts this form 16 meV per atom lower than hcp Ti) and fcc Au (space group Fm-3m)."], "values": {"formation energy": -0.359}, "magnetic_order": "antiferromagnetic"}, {"method": "MS2", "program": "VASP 6.6.1", "notes": ["In our tests on magnetic metals, MS2's runs in VASP on one structure settled in states up to 0.17 eV per atom apart."], "values": {"formation energy": -0.511}, "magnetic_order": "antiferromagnetic"}, {"method": "r²SCAN", "program": "our DFT code", "values": {"formation energy": -0.484, "cohesive energy": 4.33}, "magnetic_order": "antiferromagnetic", "vCPU_hours": 0.3, "longest_run": "Our DFT code, r²SCAN relaxation (3 atoms, 4,000 k-points, spin-polarised, 6 steps): 19 s on 16 vCPUs (Intel Xeon)"}, {"method": "r²SCAN", "program": "VASP 6.6.1", "values": {"formation energy": -0.482, "cohesive energy": 4.3}, "magnetic_order": "antiferromagnetic"}, {"method": "r²SCAN", "program": "ABINIT 10.8.3", "values": {"formation energy": -0.486}, "magnetic_order": "antiferromagnetic"}, {"method": "r²SCAN+D3", "program": "our DFT code", "values": {"formation energy": -0.492}, "magnetic_order": "antiferromagnetic", "vCPU_hours": 0.35, "longest_run": "Our DFT code, r²SCAN+D3 single point (6 atoms, 300 k-points, spin-polarised, light settings): 21 s on 4 vCPUs (AMD EPYC)"}, {"method": "r²SCAN+D4", "program": "our DFT code", "values": {"formation energy": -0.486}, "magnetic_order": "antiferromagnetic", "vCPU_hours": 0.38, "longest_run": "Our DFT code, r²SCAN+D4 single point (6 atoms, 300 k-points, spin-polarised, light settings): 25 s on 4 vCPUs (AMD EPYC)"}, {"method": "r²SCAN+rVV10", "program": "our DFT code", "notes": ["Its formation energy is from ω-Ti (space group P6/mmm, lower in r²SCAN+rVV10 than its usual form) and fcc Au (space group Fm-3m)."], "values": {"formation energy": -0.488, "cohesive energy": 4.67}, "magnetic_order": "antiferromagnetic", "vCPU_hours": 0.42, "longest_run": "Our DFT code, r²SCAN+rVV10 single point (6 atoms, 300 k-points, spin-polarised, light settings): 26 s on 4 vCPUs (AMD EPYC)"}, {"method": "SCAN", "program": "VASP 6.6.1", "notes": ["Its formation energy is from ω-Ti (space group P6/mmm, ferrimagnetic in SCAN, unlike the real metal; SCAN puts this form 27 meV per atom lower than hcp Ti) and fcc Au (space group Fm-3m)."], "values": {"formation energy": -0.653}, "magnetic_order": "antiferromagnetic"}, {"method": "r²SCAN+rVV10, corrected for spin–orbit coupling", "program": "our DFT code", "structure_from": "r²SCAN+rVV10", "spin_orbit_shift_from": {"formation energy": "r²SCAN+rVV10+SOC in our DFT code", "cohesive energy": "r²SCAN+rVV10+SOC in our DFT code"}, "notes": ["Its formation energy is from ω-Ti (space group P6/mmm, lower in r²SCAN+rVV10 than its usual form) and fcc Au (space group Fm-3m)."], "values": {"formation energy": -0.519}, "vCPU_hours": 0.14, "longest_run": "Our DFT code, r²SCAN+rVV10+SOC single point with density of states (6 atoms, 216 k-points, 1,728-point k-mesh for the density of states): 32 s on 16 vCPUs (AMD EPYC)"}, {"method": "r²SCAN, corrected for spin–orbit coupling", "program": "our DFT code", "structure_from": "r²SCAN", "spin_orbit_shift_from": {"formation energy": "r²SCAN+SOC in our DFT code", "cohesive energy": "r²SCAN+SOC in our DFT code"}, "values": {"formation energy": -0.516}, "vCPU_hours": 0.14, "longest_run": "Our DFT code, r²SCAN+SOC single point with density of states (6 atoms, 216 k-points, 1,728-point k-mesh for the density of states): 32 s on 16 vCPUs (AMD EPYC)"}], "hybrid functionals": [{"method": "HSE06", "program": "our DFT code", "values": {"formation energy": -0.456}, "magnetic_order": "antiferromagnetic, undecided", "vCPU_hours": 9.2, "longest_run": "Our DFT code, HSE06 relaxation (6 atoms, 288 k-points, spin-polarised, 4 steps): 12 min on 16 vCPUs (AMD EPYC)", "notes_on_the_results": {"notes": ["Its formation energy is from ω-Ti (space group P6/mmm, ferrimagnetic in the lowest state that our search found in HSE06, unlike the real metal; HSE06 puts this form 38 meV per atom lower than hcp Ti) and fcc Au (space group Fm-3m)."]}}, {"method": "HSE06", "program": "VASP 6.6.1", "values": {"formation energy": -0.464}, "magnetic_order": "ferrimagnetic, undecided", "notes_on_the_results": {"notes": ["Its formation energy is from ω-Ti (space group P6/mmm, antiferromagnetic in the lowest state that our search found in HSE06, unlike the real metal; HSE06 puts this form 54 meV per atom lower than hcp Ti) and fcc Au (space group Fm-3m).", "Its ground state is ferrimagnetic by opposed spins, unequal in size or number, on sites that are all alike in the starting structure."]}}, {"method": "HSE06+D3", "program": "our DFT code", "values": {"formation energy": -0.477}, "magnetic_order": "antiferromagnetic", "vCPU_hours": 6.9, "longest_run": "Our DFT code, HSE06+D3 relaxation (3 atoms, 576 k-points, spin-polarised, 5 steps): 11 min on 16 vCPUs (AMD EPYC)", "notes_on_the_results": {"notes": ["Its formation energy is from ω-Ti (space group P6/mmm, ferrimagnetic in the lowest state that our search found in HSE06+D3, unlike the real metal; HSE06+D3 puts this form 37 meV per atom lower than hcp Ti) and fcc Au (space group Fm-3m)."]}}, {"method": "HSEsol", "program": "our DFT code", "values": {"formation energy": -0.476}, "magnetic_order": "antiferromagnetic, undecided", "vCPU_hours": 4.7, "longest_run": "Our DFT code, HSEsol relaxation (6 atoms, 288 k-points, spin-polarised, 5 steps): 6.9 min on 16 vCPUs (AMD EPYC)", "notes_on_the_results": {"notes": ["Its formation energy is from ω-Ti (space group P6/mmm, ferrimagnetic in the lowest state that our search found in HSEsol, unlike the real metal; HSEsol puts this form 27 meV per atom lower than hcp Ti) and fcc Au (space group Fm-3m)."]}}, {"method": "r²SCAN0", "program": "our DFT code", "values": {"formation energy": -0.499}, "magnetic_order": "antiferromagnetic", "vCPU_hours": 13, "longest_run": "Our DFT code, r²SCAN0 relaxation (6 atoms, 288 k-points, spin-polarised, 5 steps): 27 min on 16 vCPUs (Intel Xeon)", "notes_on_the_results": {"notes": ["Its formation energy is from ω-Ti (space group P6/mmm, ferrimagnetic in the lowest state that our search found in r²SCAN0, unlike the real metal; r²SCAN0 puts this form 99 meV per atom lower than hcp Ti) and fcc Au (space group Fm-3m)."]}}, {"method": "HSE06, corrected for spin–orbit coupling", "program": "our DFT code", "structure_from": "HSE06", "spin_orbit_shift_from": {"formation energy": "r²SCAN+SOC in our DFT code"}, "values": {"formation energy": -0.487}, "vCPU_hours": 0.28, "longest_run": "Our DFT code, r²SCAN+SOC single point with density of states (6 atoms, 216 k-points, 1,728-point k-mesh for the density of states): 64 s on 16 vCPUs (Intel Xeon)", "notes_on_the_results": {"notes": ["Its formation energy is from ω-Ti (space group P6/mmm, ferrimagnetic in the lowest state that our search found in HSE06, unlike the real metal; HSE06 puts this form 38 meV per atom lower than hcp Ti) and fcc Au (space group Fm-3m)."]}}], "the RPA": [{"method": "RPA", "program": "VASP 6.6.1", "structure_from": "r²SCAN", "magnetic_order_of_its_ground_state": "antiferromagnetic", "qualified_as": {"formation energy": "from hcp Ti"}, "uncertainty_of_the_calculation": {"formation energy": 0.04, "cohesive energy": 0.22}, "notes": ["In our two tests on magnetic alloys the RPA was no surer than r²SCAN.", "The RPA's orbitals, r²SCAN's and not PBEsol's, were chosen here partly because they matched measured energies and volumes slightly better, in tests that may have included this crystal."], "values": {"formation energy": -0.44, "cohesive energy": 4.16}}]}, "without_a_value": [{"methods": ["revTPSS in VASP", "r²SCAN-L in VASP"], "why": "It gave no result. The electrons settled in another state when the bands were calculated."}, {"methods": ["AFQMC on cohesion, on r²SCAN in our DFT code"], "why": "Our set-up doesn't run it: As it's set up here, AFQMC walks closed shells at one k-point, so it takes only an insulator without moments, and this crystal isn't one."}, {"methods": ["diffusion Monte Carlo on cohesion, on r²SCAN in our DFT code"], "why": "Our set-up doesn't run it: As it's set up here, diffusion Monte Carlo takes only an insulator without moments, and this crystal isn't one."}]}